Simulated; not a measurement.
{"formula": "Na3YbF7", "space_group": "Cm", "property": "magnetic ground state among collinear orders", "method": {"name": "r²SCAN", "program": "dft", "known_error": "On compounds of Ce, Yb and the actinides in our tests, it told rightly whether a magnet has a net moment or is an antiferromagnet in 29 of 41, and gave moments to 30 of 43 that have no magnetic order. Its competing phases and elements may have used any of our builds. Put on one zero, their energies agreed within 0.13 meV per atom in nine of ten, but about one magnetic run in fifty ended in another state."}, "notes": ["The moments are spins alone, and a site's is that within a sphere whose radius is about 0.4 of its atom's shortest bond.", "A label such as F1 counts that element's sites, in the structure's order.", "The values with spin–orbit coupling rest on a further run, with no atom moved and the spins started along c. All the others leave it out.", "r²SCAN binds trivalent Yb too weakly, by about 0.6 eV for each Yb atom beyond its usual error, and divalent YbCl₂ by 0.4, in our tests against measurement. It also puts Yb's filled 4f levels too high, which narrows the gap of a compound of divalent Yb or closes it.", "r²SCAN can give a metal moments that are too large, or that the real one lacks, and can choose the wrong order."], "caution": "Some of these results are doubtful; see the notes after them.", "structure": {"cell": {"a": 7.757, "b": 7.674, "c": 6.291, "beta": 125.52}, "sites": [["Na", "2a", 0, 0, 0], ["Na", "4b", 0.0129, 0.2689, 0.5543], ["Yb", "2a", 0.463, 0, 0.0161], ["F", "2a", 0.1212, 0, 0.743], ["F", "2a", 0.3587, 0, 0.2611], ["F", "2a", 0.6556, 0, 0.8815], ["F", "4b", 0.1506, 0.3014, 0.2846], ["F", "4b", 0.3749, 0.238, 0.796]], "relaxed_in": "r²SCAN", "starting_structure": "a guess, made by putting other elements into another crystal's structure, and relaxing or resizing it with learned potentials"}, "values": {"magnetic_order": "ferromagnetic", "kind_of_order_is_decided_in_this_method": false, "net_moment_μB_per_formula_unit": 2.0, "magnetisation_T": 0.15, "site_moments_μB": {"Yb": 1.29, "F1": 0.03, "F2": 0.08, "F3": 0.08, "F4": 0.14, "F5": 0.12}, "spin_polarisation_at_fermi_level_percent": -99, "whole_band_gap_of_the_insulating_spin_eV": 7.27, "with_spin_orbit": {"sizes_of_spin_moments_μB": {"Yb": 1.23}, "net_spin_moment_μB_per_formula_unit": 1.91}, "without_it_on_the_same_k_points": {"sizes_of_spin_moments_μB": {"Yb": 1.29}, "net_spin_moment_μB_per_formula_unit": 2.0}, "list_of_orders": [{"order": "parallel spins", "energy_meV_per_magnetic_atom": 0}, {"order": "spins opposed in all of the Yb–Yb pairs at 5.46 Å and all at 6.29 Å", "energy_meV_per_magnetic_atom": 2.1}, {"order": "spins opposed in half of the Yb–Yb pairs at 5.46 Å and all at 6.29 Å", "energy_meV_per_magnetic_atom": 7.4}, {"order": "spins opposed in half of the Yb–Yb pairs at 5.46 Å and none at 6.29 Å", "energy_meV_per_magnetic_atom": 7.5}]}, "ground_state": {"method": "r²SCAN", "program": "dft", "energy_above_hull_meV_per_atom": 27}, "notes_on_the_results": {"notes": ["By their coarse meshes of k-points, the list's energies can be several meV off.", "The polarisation is averaged over about 0.1 eV, and is negative since it favours the minority spin.", "The magnetic order is undecided, since the lowest states are too close to rank with confidence. One of them has opposed spins and no net moment, and the values are for another.", "This is the lowest state found from eight collinear starts. The list's distances and energies, per Yb, are from rougher runs with fewer k-points, on the structure relaxed from parallel spins. With the full k-points, and relaxed only where that promised a gain, the best other state lies 2.1 meV per Yb higher. The list leaves out further states, from +8.4 up.", "It is a half-metal, with its gap in the majority spin.", "With an open 4f shell on Yb, the crystal may really have a gap: in our tests r²SCAN left none in NaYbS₂, to which HSE06 gave 2.2 eV."]}}